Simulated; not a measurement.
{"formula": "C12H18N4", "space_group": "P2_1/c", "property": "relaxed structure and formation energy", "method": {"name": "r²SCAN+rVV10", "program": "dft", "known_error": "On molecular and organic crystals with hydrogen in our tests, none with a Hubbard U, it put 14 formation energies 0.1 eV per atom below their measured enthalpies, and made volumes 5% too small, on average. Its competing phases and elements may have used any of our builds. Put on one zero, their energies agreed within 0.13 meV per atom in nine of ten, but about one magnetic run in fifty ended in another state."}, "notes": ["The hull is built from a list of measured and predicted phases of these elements, in the same method. Most of those were relaxed by a learned potential and then loosely by DFT, which in a few left the potential's cell as it was.", "The formation energy leaves out zero-point energy, which matters with so much hydrogen.", "The cohesive energy is relative to free atoms, and not to free molecules.", "An organic compound can lie far above the hull and still keep, since its bonds change only over high barriers.", "The groups are judged by their atoms' distances, and leave out bonds to metals.", "A label such as C1 counts that element's sites, in the structure's order.", "The formation energy is relative to graphite, H₂ molecules and N₂ molecules.", "Our list of phases has no other structure of this formula, so none was compared.", "In a crystal of molecules, the gap in r²SCAN+rVV10 was typically 35 to 45% narrower than by G₀W₀ in our tests."], "structure": {"cell": {"a": 7.626, "b": 7.283, "c": 11.029, "beta": 111.38}, "sites": [["C", "4e", 0.04, 0.0609, 0.0549], ["C", "4e", 0.0431, 0.2158, 0.6994], ["C", "4e", 0.2224, 0.0772, 0.1461], ["C", "4e", 0.2231, 0.2163, 0.2356], ["C", "4e", 0.2689, 0.5875, 0.0416], ["C", "4e", 0.3711, 0.7101, 0.4035], ["H", "4e", -0.0166, 0.109, 0.7402], ["H", "4e", 0.181, 0.5846, 0.1004], ["H", "4e", 0.2246, 0.4762, 0.9694], ["H", "4e", 0.3429, 0.238, 0.8178], ["H", "4e", 0.3388, -0.0061, 0.1465], ["H", "4e", 0.3355, 0.6917, 0.8224], ["H", "4e", 0.3539, 0.571, 0.3643], ["H", "4e", 0.4148, 0.5638, 0.1052], ["H", "4e", 0.5183, 0.7299, 0.4654], ["N", "4e", 0.0666, 0.6896, 0.4096], ["N", "4e", 0.2554, 0.731, 0.4825]], "relaxed_in": "r²SCAN+rVV10", "before_relaxation": {"source": "a measured one from the Crystallography Open Database", "space_group": "P2_1/c", "cell": {"a": 7.77, "b": 7.311, "c": 11.266, "beta": 111.15}, "sites": [["C", "4e", 0.0391, 0.0598, 0.055], ["C", "4e", 0.0402, 0.22, 0.6971], ["C", "4e", 0.2164, 0.0756, 0.144], ["C", "4e", 0.2158, 0.2128, 0.2323], ["C", "4e", 0.2651, 0.5915, 0.0399], ["C", "4e", 0.3664, 0.7089, 0.4043], ["H", "4e", 0.0004, 0.1281, 0.7382], ["H", "4e", 0.1878, 0.5871, 0.0898], ["H", "4e", 0.2251, 0.5006, 0.9741], ["H", "4e", 0.3169, 0.2494, 0.802], ["H", "4e", 0.3183, 0.0076, 0.1455], ["H", "4e", 0.3278, 0.7031, 0.8366], ["H", "4e", 0.353, 0.5878, 0.3692], ["H", "4e", 0.3906, 0.5677, 0.0935], ["H", "4e", 0.4934, 0.7299, 0.4561], ["N", "4e", 0.0665, 0.6868, 0.4099], ["N", "4e", 0.2524, 0.7272, 0.4823]]}}, "values": {"formation_energy_eV_per_atom": 0.008, "energy_above_hull_meV_per_atom": 236, "cohesive_energy_eV_per_atom": 4.51, "band_gap_eV": 3.35, "gap_is_direct": false, "least_direct_gap_eV": 3.42, "density_g_per_cm3": 1.27, "volume_Å3_per_atom": 8.39, "magnetic_order": "none", "covalent_groups_of_non_metals_per_formula_unit": {"C12H18N4": 1}, "dimensions_of_bonding": 0, "is_polar": false, "nearest_neighbours_Å": {"C–H": 1.07, "C–N": 1.37}, "neighbours": {"C1": "1 N at 1.39 Å and 2 C at 1.39 and 1.45 Å", "C2": "1 H at 1.08 Å, 1 N at 1.37 Å and 1 C at 1.37 Å (N–C–C 107°)", "C3 and C4": "1 H at 1.07 to 1.08 Å and 2 C at 1.37 to 1.41 Å (C–C–C 108°)", "C5 and C6": "3 H at 1.09 to 1.10 Å and 1 N at 1.46 Å", "H1, H2, H3, H4, H5, H6, H7, H8 and H9": "1 C at 1.07 to 1.10 Å", "N1 and N2": "2 C at 1.37 to 1.46 Å and 1 N at 1.40 Å"}, "lowest_mixture_of_other_formulas": [{"formula": "NH3", "space_group": "P2_13", "share_of_atoms": 0.471, "formation_energy_eV_per_atom": -0.365, "structure_is_from": "the Materials Project"}, {"formula": "C", "share_of_atoms": 0.309}, {"formula": "CH4", "space_group": "I-43m", "share_of_atoms": 0.221, "formation_energy_eV_per_atom": -0.258, "structure_is_from": "the Materials Project"}], "energy_above_that_mixture_meV_per_atom": 236}, "measured": ["Measured at 103 K: a = 7.770 Å, b = 7.311 Å, c = 11.266 Å and β = 111.15° (Journal of Materials Chemistry C, 2015; COD 7234189). The relaxed volume is 4.4% smaller. In the measured cell, the relaxed fractional coordinates put every atom but H within 0.07 Å of its measured place, and every H within 0.24 Å. A measured place of H is often rough, above all where it was found with X-rays, which hardly see H and put it too near the atom that it is bonded to."], "notes_on_the_results": {"notes": ["DFT reaches this structure both by itself and after a learned potential has taken the relaxation's first steps. No distortion of lower symmetry was looked for, except any that an order of spins or orbitals brings, so the crystal may be unstable against one.", "The strongest bonds, judged by their lengths, form separate C₁₂H₁₈N₄ groups, and the shortest contact between those is H–H at 2.23 Å. Between atoms other than H it is C–C at 3.48 Å.", "No moments survive from a start with parallel spins.", "The band gap is indirect, from Γ to the zone-boundary point k = (0.5, 0.5, 0). The least direct gap lies at a point near k = (0.46, 0.29, −0.03). Here k is in the reciprocal axes of the conventional cell."]}, "run_times": {"relaxation_and_ground_state": ["The learned potential PET-MAD, first guess at the structure, which DFT may not use (68 atoms): 22 s on 4 vCPUs (Intel Xeon).", "r²SCAN+rVV10 single point, 2 runs (68 atoms, 18 k-points, spin-polarised): 10 to 11 s each on 16 vCPUs (AMD EPYC).", "r²SCAN+rVV10 relaxation, 4 runs (68 atoms): from 12 s (12 k-points, 9 steps) to 38 s (18 k-points, 15 steps) on 16 vCPUs (AMD EPYC), summing to 95 s.", "r²SCAN+rVV10 single point with band energies, 2 runs (68 atoms, 18 k-points): 6 s (bands at 25 k-points) and 17 s (bands at 56 k-points) on 16 vCPUs (AMD EPYC).", "Together these used 39 vCPU-minutes."]}}